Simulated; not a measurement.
{"formula": "Mo(SO4)2", "space_group": "P-1", "property": "band gap", "method": {"name": "HSE06, without phonons or spin–orbit coupling", "program": "dft", "known_error": "In our one test on a magnet of a 4d or 5d metal HSE06's gap was about 2 eV wider than the measured one, and in 44 magnetic insulators of 3d metals it missed by 0.7 eV on average."}, "notes": ["The least direct gap is taken within one spin.", "HSE06's band edges were sought on its k-mesh, at points where the ground state's bands lie at or near their edges, and where its own levels pointed to a narrower gap. So a place that symmetry doesn't fix is usually taken from those bands, and is only rough.", "An atomic sphere holds only a third to three quarters of a 4d or 5d ion's spin.", "Coordinates of k are in the reciprocal axes of the conventional cell.", "The remaining notes are on the crystal's structure and ground state.", "r²SCAN+U+rVV10 can choose the wrong magnetic order, or give one to a crystal that really has none.", "With a U, an order of the d orbitals can distort a crystal far more than it really does."], "caution": "Some of these results are doubtful; see the notes after them.", "structure": {"cell": {"a": 4.739, "b": 5.677, "c": 5.852, "alpha": 66.71, "beta": 80.95, "gamma": 81.1}, "sites": [["Mo", "1a", 0, 0, 0], ["S", "2i", 0.3355, 0.1943, 0.2029], ["O", "2i", 0.2197, 0.3006, 0.9454], ["O", "2i", 0.2211, 0.9353, 0.3111], ["O", "2i", 0.2527, 0.3565, 0.339], ["O", "2i", 0.3432, 0.8486, 0.8365]], "relaxed_in": "r²SCAN+U+rVV10 (U = 2.7 eV on Mo)", "starting_structure": "a calculated one from the Alexandria database"}, "values": {"band_gap_eV": 1.93, "gap_type": "indirect", "valence_top_at": "near k = (−0.24, 0.27, 0.46)", "conduction_bottom_at": "Γ", "least_direct_gap_eV": 2.04, "least_direct_gap_at": "near k = (0.2, 0, −0.47)", "sizes_of_the_largest_moments_within_atomic_spheres_μB": {"Mo": 1.15}}, "ground_state": {"method": "r²SCAN+U+rVV10", "program": "dft", "energy_above_hull_meV_per_atom": 31, "band_gap_eV": 1.52, "magnetic_order": "ferromagnetic", "kind_of_order_is_decided_in_this_method": false}, "notes_on_the_results": {"notes": ["Both edges belong to the majority spin.", "HSE06 can hold up moments and open a false gap in a compound of a 4d or 5d metal that is really a metal, as many ruthenates and molybdates are.", "The remaining notes are on the crystal's structure and ground state.", "The crystal's relaxation began in space group C2/m with 11 atoms in the primitive cell, and didn't keep that symmetry.", "The magnetic order is undecided, since the lowest states are too close to rank with confidence.", "The gap depends on the order: in r²SCAN+U+rVV10 and on the same k-points, another state, with opposed spins and no net moment, has a gap that is 0.06 eV wider.", "The gap in r²SCAN+U+rVV10 may be too narrow, but a U on Mo or W can also open a gap in a crystal that is really a metal."]}, "run_times": {"this_property": ["HSE06 single point with band energies, 2 runs (11 atoms, 60 k-points, bands at 9 k-points, spin-polarised): 40 to 47 s each on 16 vCPUs (AMD EPYC).", "PBEsol+U single point, 2 runs (11 atoms, 3×3×3 k-mesh, spin-polarised): 7 s each on 4 vCPUs (AMD EPYC).", "PBEsol+U search for the lowest filling of the orbitals (11 atoms, 3×3×3 k-mesh, spin-polarised, light settings): 22 s on 4 vCPUs (AMD EPYC).", "Together these used 26 vCPU-minutes."]}}